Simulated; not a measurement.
{"formula": "MnPtGe", "space_group": "P-6m2", "property": "orbital make-up of the electronic states", "method": {"name": "r²SCAN, with Löwdin's projections of the states", "program": "our DFT code", "known_error": "In our tests on 61 crystals, our DFT code and VASP agreed within 0.05 eV on a centre and 1 point on a share nine times in ten, but another choice of orbitals often changes a share by 10 to 60% of itself, and typically moves a centre by 0.1 eV, or by 0.3 for an early metal's d and 0.7 for a metal's p."}, "notes": ["Our DFT code projects the states on free atoms' orbitals, made orthogonal by Löwdin's method, and our own script averages over energy, so counts and shares are approximate.", "A shell's centre is the mean energy of the middle 80% of its filled states, over all its element's atoms, and its marks are the means around their 10% and 90% points. Its count includes its share of the bonds, so a formally empty shell has one too.", "Energies are from the Fermi level, and states are counted down to −12 eV, or −17 for Ge 4s and Ge 4p. A shell may have gaps between its marks, so its centre is a mean and needn't be a level. Weight in a distant band can pull a mark far out, and the centre too.", "Densities of states are of both spins, and are converged to about 5%, except beside narrow peaks and in dips. Those at the Fermi level are averaged over about 0.1 eV, so beside a steep edge they take in its tail.", "The rest of the states lies in shells that aren't named, such as most elements' outer s, or in no orbital, as between the atoms. Most metals' empty p shells aren't projected on, so their neighbours' counts and shares take in part of that weight.", "These states are calculated without spin–orbit coupling, which would split Pt 5d.", "The remaining notes are on the crystal's structure and ground state.", "r²SCAN can give a metal moments that are too large, or that the real one lacks, and can choose the wrong order.", "r²SCAN's large moments on Mn made several metals' volumes over 5% too large in our tests."], "caution": "The crystal's structure or ground state is in some doubt; see the notes after the results.", "values": {"filled_shells": {"Mn 3d": {"electrons_per_atom": 5.5, "centre_eV": -3.4, "lower_mark_eV": -5.3, "upper_mark_eV": -1.6}, "Pt 5d": {"electrons_per_atom": 9.0, "centre_eV": -4.2, "lower_mark_eV": -6.2, "upper_mark_eV": -2.0}, "Ge 4s": {"electrons_per_atom": 1.5, "centre_eV": -9.46, "lower_mark_eV": -11.8, "upper_mark_eV": -2.5}, "Ge 4p": {"electrons_per_atom": 3.1, "centre_eV": -4.53, "lower_mark_eV": -7.8, "upper_mark_eV": -1.0}}, "states_at_the_fermi_level_per_eV_per_atom": 0.35, "mean_states_per_eV_per_atom_in_ranges_from_the_fermi_level": {"−1.5 to 0 eV": 0.39, "−0.3 to 0 eV": 0.33, "0 to 0.3 eV": 0.38, "0 to 1.5 eV": 0.49}, "shares_at_the_fermi_level_percent": {"Mn 3d": 37, "Ge 4p": 27, "Pt 5d": 18, "Ge 4s": 5, "the rest": 14}, "states_at_the_fermi_level_per_eV_per_atom_of_its_element": {"Mn 3d": 0.38, "Pt 5d": 0.18, "Ge 4s": 0.048, "Ge 4p": 0.28}}, "structure": {"cell": {"a": 4.272, "c": 2.936}, "sites": [["Mn", "1a", 0, 0, 0], ["Pt", "1d", "1/3", "2/3", 0.5], ["Ge", "1f", "2/3", "1/3", 0.5]], "relaxed_in": "r²SCAN", "starting_structure": "a calculated one from the Alexandria database"}, "ground_state": {"method": "r²SCAN", "program": "our DFT code", "energy_above_hull_meV_per_atom": 61, "magnetic_order": "ferromagnetic"}, "notes_on_the_results": {"notes": ["Within 1.5 eV of the Fermi level the density of states, per eV and atom and averaged over about 0.1 eV, is highest (0.69) at the upper end of that range. Within 1.5 eV of the Fermi level it is lowest (0.30) at −0.30 eV.", "The remaining notes are on the crystal's structure and ground state.", "Another structure of this formula, one built by analogy with a form of MnNiGe, in space group Pnma, lies 22 meV per atom below the crystal."]}, "run_times": {"this_property": ["Our DFT code, r²SCAN single point with density of states (3 atoms, 1,200 k-points, 7,128-point k-mesh for the density of states, spin-polarised): 34 s on 4 vCPUs (AMD EPYC)."]}}